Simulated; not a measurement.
{"formula": "CoPaUS4", "space_group": "P-1", "property": "band gap", "method": {"name": "HSE06, without phonons or spin–orbit coupling", "program": "dft", "known_error": "We have no test on such magnets, and in our tests on four magnetic dioxides of actinides HSE06 missed the measured gap by 0.3 eV on average."}, "notes": ["Whether the gap is direct is judged in the zone of the magnetic cell, which is twice as large as the crystal's primitive cell and folds its bands.", "HSE06 can open a false gap in a magnetic chalcogenide, pnictide or intermetallic compound of V, Cr, Fe, Co or Ni that is really a metal, or make a real gap far too wide: in one of our tests three times the measured one.", "Spin–orbit coupling, which is left out, splits a partly filled f shell, and may change this gap markedly.", "The remaining notes are on the crystal's structure and ground state.", "Few compounds of Pa have been made, so a missing competing phase is likelier than usual.", "A partly filled 5f shell has several states in r²SCAN, and a calculation can end in one that is up to 0.1 eV per atom above the lowest, with another gap and another ranking of the magnetic orders. An order of the 5f electrons can distort a crystal far more here than it really does: in our tests it strained a cubic one by 3.5%.", "The ground state's moments on protactinium and uranium are the spins alone, without the orbital moments that spin–orbit coupling brings. The real moments on protactinium and uranium, and their order, may be quite different, or they may vanish.", "r²SCAN puts the filled 5f levels of protactinium and uranium too high and the empty ones too low, so the real gap may be much wider than r²SCAN's.", "r²SCAN can choose the wrong magnetic order, or give one to a crystal that really has none.", "r²SCAN puts the magnetic metals Cr, Fe and Co too low in energy beside many of their compounds, so this crystal's energy above the hull may be too high."], "caution": "The crystal's structure or ground state is in some doubt; see the notes after the results.", "structure": {"cell": {"a": 6.505, "b": 6.583, "c": 7.429, "alpha": 73.61, "beta": 89.79, "gamma": 78.53}, "sites": [["Co", "2i", 0.2475, 0.2586, 0.189], ["Pa", "2i", 0.3119, 0.7803, 0.0538], ["U", "2i", 0.3055, 0.7748, 0.559], ["S", "2i", 0.0218, 0.0277, 0.2333], ["S", "2i", 0.2732, 0.4699, 0.3743], ["S", "2i", 0.2775, 0.4602, 0.89], ["S", "2i", 0.4709, 0.0245, 0.7448]], "relaxed_in": "r²SCAN", "starting_structure": "a calculated one from the Alexandria database"}, "values": {"band_gap_eV": 0.4, "gap_type": "direct", "least_direct_gap_eV": 0.4, "band_gap_with_spin_orbit_eV": null}, "ground_state": {"method": "r²SCAN", "program": "dft", "energy_above_hull_meV_per_atom": 88, "band_gap_eV": 0.22, "band_gap_with_spin_orbit_eV": 0.2, "magnetic_order": "antiferromagnetic"}, "notes_on_the_results": {"notes": ["HSE06 with spin–orbit coupling isn't set up here for magnets. The change that the coupling makes in r²SCAN would leave a gap of 0.37 eV, but what it does to this partly filled shell there needn't hold in HSE06.", "The remaining notes are on the crystal's structure and ground state.", "The crystal's relaxation began in space group P2_1/m with 14 atoms in the primitive cell, and didn't keep that symmetry.", "The ground state's band edges weren't searched for again with spin–orbit coupling, so its gap with that may be too wide."]}, "run_times": {"this_property": ["HSE06 single point with band energies, 3 runs (28 atoms, 12 k-points, bands at 7 k-points, spin-polarised): 34 to 89 min each on 16 vCPUs, summing to 3.1 h.", "PBEsol+U single point, 2 runs (28 atoms, 6 k-points, spin-polarised): 2.2 to 16 min each on 4 vCPUs (Intel Xeon).", "PBEsol+U search for the lowest filling of the orbitals (28 atoms, 6 k-points, spin-polarised, light settings): 4.0 min on 4 vCPUs (Intel Xeon).", "Together these used 51 vCPU-hours."]}}